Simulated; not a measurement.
{"formula": "Pd7GaAs2Te2", "space_group": "I4/mmm", "property": "orbital make-up of the electronic states", "method": {"name": "r²SCAN, with Löwdin's projections of the states", "program": "our DFT code", "known_error": "In our tests on 61 crystals, our DFT code and VASP agreed within 0.05 eV on a centre and 1 point on a share nine times in ten, but another choice of orbitals often changes a share by 10 to 60% of itself, and typically moves a centre by 0.1 eV, or by 0.3 for an early metal's d and 0.7 for a metal's p."}, "notes": ["Our DFT code projects the states on free atoms' orbitals, made orthogonal by Löwdin's method, and our own script averages over energy, so counts and shares are approximate.", "A shell's centre is the mean energy of the middle 80% of its filled states, over all its element's atoms, and its marks are the means around their 10% and 90% points. Its count includes its share of the bonds, so a formally empty shell has one too.", "Energies are from the Fermi level, and states are counted down to −12 eV, or −17 for Ga 4s, Ga 4p, As 4s, As 4p, Te 5s and Te 5p. A shell may have gaps between its marks, so its centre is a mean and needn't be a level. Weight in a distant band can pull a mark far out, and the centre too.", "Densities of states are of both spins, and are converged to about 5%, except beside narrow peaks and in dips. Those at the Fermi level are averaged over about 0.1 eV, so beside a steep edge they take in its tail.", "The rest of the states lies in shells that aren't named, such as most elements' outer s, or in no orbital, as between the atoms. Most metals' empty p shells aren't projected on, so their neighbours' counts and shares take in part of that weight.", "These states are calculated without spin–orbit coupling, which would split Te 5p."], "values": {"filled_shells": {"Pd 4d": {"electrons_per_atom": 9.2, "centre_eV": -3.29, "lower_mark_eV": -5.2, "upper_mark_eV": -1.5}, "Ga 4s": {"electrons_per_atom": 1.3, "centre_eV": -6.47, "lower_mark_eV": -8.4, "upper_mark_eV": -0.8}, "Ga 4p": {"electrons_per_atom": 2.0, "centre_eV": -3.87, "lower_mark_eV": -5.9, "upper_mark_eV": -0.9}, "As 4s": {"electrons_per_atom": 1.7, "centre_eV": -11.45, "lower_mark_eV": -12.3, "upper_mark_eV": -5.0}, "As 4p": {"electrons_per_atom": 3.4, "centre_eV": -3.71, "lower_mark_eV": -5.9, "upper_mark_eV": -0.7}, "Te 5s": {"electrons_per_atom": 1.8, "centre_eV": -11.59, "lower_mark_eV": -12.6, "upper_mark_eV": -6.2}, "Te 5p": {"electrons_per_atom": 4.1, "centre_eV": -3.41, "lower_mark_eV": -5.7, "upper_mark_eV": -0.7}}, "states_at_the_fermi_level_per_eV_per_atom": 0.29, "mean_states_per_eV_per_atom_in_ranges_from_the_fermi_level": {"−1.5 to 0 eV": 0.61, "−0.3 to 0 eV": 0.32, "0 to 0.3 eV": 0.29, "0 to 1.5 eV": 0.44}, "shares_at_the_fermi_level_percent": {"Pd 4d": 31, "Te 5p": 31, "As 4p": 21, "Ga 4p": 5, "Ga 4s": 2, "Te 5s": 1, "As 4s": 1, "the rest": 8}, "states_at_the_fermi_level_per_eV_per_atom_of_its_element": {"Pd 4d": 0.15, "Ga 4s": 0.057, "Ga 4p": 0.18, "As 4s": 0.014, "As 4p": 0.36, "Te 5s": 0.024, "Te 5p": 0.53}}, "structure": {"cell": {"a": 3.933, "c": 29.178}, "sites": [["Pd", "2a", 0, 0, 0], ["Pd", "4e", 0, 0, 0.2001], ["Pd", "8g", 0, 0.5, 0.0666], ["Ga", "2b", 0, 0, 0.5], ["As", "4e", 0, 0, 0.1166], ["Te", "4e", 0, 0, 0.2926]], "relaxed_in": "r²SCAN", "starting_structure": "a calculated one from the Alexandria database"}, "ground_state": {"method": "r²SCAN", "program": "our DFT code", "energy_above_hull_meV_per_atom": 43, "magnetic_order": "none"}, "notes_on_the_results": {"notes": ["Within 1.5 eV of the Fermi level the density of states, per eV and atom and averaged over about 0.1 eV, is highest (0.97) at −1.35 eV. Within 1.5 eV of the Fermi level it is lowest (0.29) at +0.20 eV."]}, "run_times": {"this_property": ["Our DFT code, r²SCAN single point with density of states (12 atoms, 9×9×9 k-mesh, 17×17×17 k-mesh for the density of states): 70 s on 16 vCPUs (Intel Xeon)."]}}